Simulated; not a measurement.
{"formula": "Cs2TlCl3", "space_group": "R-3c", "property": "refractive index and optical absorption", "method": {"name": "r²SCAN+rVV10 by independent particles, moved to HSE06's gap, without excitons, local fields, phonons or spin–orbit coupling", "program": "dft", "known_error": "In our tests on 54 crystals with direct gaps over 1.2 eV, it missed the refractive index measured below the gap by 3% on average, while Abbe numbers were about a quarter too high, and absorption near the edge was often only half the measured."}, "notes": ["If p, d or f levels of Tl form a band edge, spin–orbit coupling mixes them, which can shrink the spread between polarisations.", "The onsets share the error of HSE06's gap. In our tests on ten halides of Tl or Pb, HSE06 without spin–orbit coupling missed the measured gap by 0.3 eV on average, either way.", "In our tests on five halides of Tl or Pb, HSE06's gap with the coupling was 0.4 to 1.0 eV narrower than the measured one.", "The remaining notes are on the crystal's structure and ground state.", "Without spin–orbit coupling, the gap in r²SCAN+rVV10 of a halide of Tl or Pb is typically about 10% too narrow.", "With spin–orbit coupling a gap in r²SCAN+rVV10 is usually too narrow, so it needn't be nearer the real one than the gap without."], "caution": "Some of these results are doubtful; see the notes after them.", "structure": {"cell": {"a": 7.936, "c": 24.843}, "sites": [["Cs", "12c", 0, 0, 0.1715], ["Tl", "6b", 0, 0, 0], ["Cl", "18e", 0.3614, 0, 0.25]], "relaxed_in": "r²SCAN+rVV10", "starting_structure": "a calculated one from the Alexandria database"}, "values": {"refractive_index_at_long_wavelengths": 1.75, "electronic_permittivity": 3.05, "refractive_index_at_589_nm": 1.79, "refractive_index_at_589_nm_by_polarisation": {"across c": 1.77, "along c": 1.82}, "birefringence_at_long_wavelengths": 0.04, "birefringence_at_589_nm": 0.045, "abbe_number": 27, "onset_of_direct_absorption_at_1_per_μm_eV": 4.62, "onset_above_band_gap_eV": 0.1, "onset_of_direct_absorption_at_10_per_μm_eV": 5.03, "direct_absorption_at_589_nm_per_μm": 0, "efficiency_of_an_ideal_solar_cell_0.5_μm_thick_by_direct_absorption_percent": 0.0}, "ground_state": {"method": "r²SCAN+rVV10", "program": "dft", "energy_above_hull_meV_per_atom": 70, "magnetic_order": "none"}, "notes_on_the_results": {"notes": ["Every transition is moved up by 0.59 eV, which makes the least direct gap 4.61 eV, as in HSE06. The band gap in HSE06 is 4.52 eV, and without phonons nothing is absorbed between the two.", "The transition across r²SCAN+rVV10's least direct gap, at Γ, is allowed: its Kane energy 2|p|²/m is 2.43 eV, as a mean over polarisations (3.6 across c and 0.00 along c). That is summed over the 2 transitions within about 0.03 eV of the lowest.", "Some polarisation reaches 1 per μm at 4.61 eV, and at 4.86 eV all of them do, a spread of 0.25 eV. By axis, it is first reached at 4.61 eV across c and 4.86 eV along c.", "Up to 12 eV, the mean ε₂, smoothed by 0.1 eV, has peaks of 2.8 at 5.6 eV, 3.4 at 6.4 eV, 3.2 at 9.4 eV and 2.8 at 10.9 eV.", "Spin–orbit coupling, which is left out, narrows the least direct gap by 0.67 eV, and may move the onsets by as much."]}, "run_times": {"this_property": ["HSE06 single point (12 atoms, 16 k-points): 13 s on 16 vCPUs (Intel Xeon).", "r²SCAN+rVV10 single point with independent-particle optics (12 atoms, 50 k-points, 129 bands, k·p interpolation between the k-points): 64 s on 4 vCPUs (Intel Xeon).", "r²SCAN+rVV10 single point with independent-particle optics (12 atoms, 50 k-points, 1 k-point for the optics, 36 empty bands): 44 s on 4 vCPUs (Intel Xeon).", "Together these used 11 vCPU-minutes."]}}